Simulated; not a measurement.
{"formula": "CaCuSi4O10", "space_group": "P4/ncc", "property": "magnetic ordering temperature, exchange couplings and magnons", "method": {"name": "r²SCAN+U (U = 3 eV on Cu) fit to collinear orders' energies, with a classical Monte Carlo", "program": "The DFT code and UppASD 6.0.2", "known_error": "Our tests had too few crystals with such spins to give its error."}, "notes": ["These values belong to the calculated collinear order, which may well not be the real one, and another order would have others.", "The couplings are from the energies of collinear orders, with the relaxed crystal held. 11 runs were made, in cells of up to 128 atoms. The k-meshes have 8 to 16 points.", "Without a U, this fit gave KCuF₃ five times its measured temperature, so with spins on Cu its temperatures may be far too high.", "The model leaves out anisotropy, which can hold a collinear order against a small gain.", "The Curie–Weiss temperature is much rougher than an ordering temperature, and can have the wrong sign where couplings compete.", "A coupling's neighbours are the number of such pairs that an atom of its first site has, on average.", "With the same couplings, quantum spins S would have mean-field and Curie–Weiss temperatures (S + 1)/S times as large as these classical ones.", "With a U the couplings and magnons may still be too strong. Classical spins order too low, which can hide that in the temperature.", "The remaining notes are on the crystal's structure and ground state.", "In our tests on ten oxides and oxychlorides of divalent Cu, the gap in r²SCAN with a U missed measured ones by 0.4 eV on average, and was from 1.0 too narrow to 0.4 too wide.", "r²SCAN+U can choose the wrong magnetic order, or give one to a crystal that really has none."], "caution": "Some of these results are doubtful; see the notes after them.", "values": {"curie_temperature_K": null, "mean_field_temperature_K": null, "curie_weiss_temperature_K": -0.09, "model_keeps_the_order": false, "magnon_bandwidth_meV": null, "mean_spins_with_what_they_induce_μB": {"Cu": 1.0}, "chief_couplings": [{"pair": "Cu–Cu", "distance_Å": 5.73, "neighbours": 4, "J_meV": 0.01}, {"pair": "Cu–Cu", "distance_Å": 7.26, "neighbours": 4, "J_meV": 0.0}, {"pair": "Cu–Cu", "distance_Å": 7.31, "neighbours": 4, "J_meV": -0.01}]}, "structure": {"origin_choice": 2, "cell": {"a": 7.312, "c": 15.147}, "sites": [["Ca", "4b", 0.75, 0.25, 0], ["Cu", "4c", 0.25, 0.25, 0.0817], ["Si", "16g", 0.0022, 0.0734, 0.3531], ["O", "8f", 0.5392, 0.4608, 0.25], ["O", "16g", 0.0027, 0.707, 0.6258], ["O", "16g", 0.0063, 0.1485, 0.0816]], "relaxed_in": "r²SCAN+U (U = 3 eV on Cu)", "starting_structure": "a measured one from the Crystallography Open Database"}, "ground_state": {"method": "r²SCAN+U", "program": "dft", "energy_above_hull_meV_per_atom": 7, "magnetic_order": "ferromagnetic", "kind_of_order_is_decided_in_this_method": false}, "notes_on_the_results": {"notes": ["They are fitted to E = −Σ J e·e over pairs of unit vectors, so a positive J favours parallel spins. There are 4 couplings, out to 7.6 Å, which take in those of longer bonds. Of the couplings, 1 is too small to tell from none, and taken as none. The fit misses the energies by 0.00 meV per spin, where those energies span 0.06 meV per spin.", "All of one atom's couplings add up to: Cu −0.02 meV.", "Cooled in UppASD, the model ends in a spiral or canted state, 0.03 meV per spin below this order. In that state the Cu–Cu pairs at 5.73 Å that are parallel in this order have a mean cosine of 0.00, and the Cu–Cu pairs at 7.31 Å that are parallel in this order have a mean cosine of −1.00.", "In a classical Monte Carlo (UppASD) the cooled state orders at 0.07 K, against 0.17 K in mean field. Since that state isn't the collinear order that was calculated, neither of its temperatures is given as a value. In one direction its order has next to no stiffness, since its layers or chains are hardly coupled or since couplings cancel, and a lone layer or chain of such spins never quite orders. So the Monte Carlo's figure is only an estimate: the temperature at which the order spreads across the finite sample that was simulated, or across one of its layers. Whether and where the real crystal orders would depend on its anisotropy and on quantum fluctuations, which are left out.", "The remaining notes are on the crystal's structure and ground state.", "The magnetic order is undecided, since the lowest states are too close to rank with confidence."]}, "run_times": {"this_property": ["r²SCAN+U single point, 11 runs (spin-polarised): from 26 s (64 atoms, 16 k-points) to 91 s (128 atoms, 8 k-points) on 16 vCPUs (AMD EPYC), summing to 9.5 min.", "UppASD, classical Heisenberg Monte Carlo temperature scan with the model's ground state (4 spins and 24 couplings per cell, supercells of some thousands of spins): 39 s on 16 vCPUs (Intel Xeon).", "Together these used 2.7 vCPU-hours."]}}